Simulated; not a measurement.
{"formula": "Sr3Al2As4", "space_group": "C2/c", "property": "point defect", "of": {"defect": "Tm on Sr's site", "site": ["Sr", "4e", 0, 0.0982, 0.25]}, "method": {"name": "HSE06 supercell at one k-point, with the atoms held where r²SCAN+rVV10 left them after a search in PBEsol, and corrected for its size, with the 4f electrons of Tm held in the core, as many as Tm³⁺ has", "program": "VASP 6.6.1, with our DFT code for the band gap and the permittivities, and pydefect 0.10.1 for the correction", "known_error": "This sort of defect wasn't checked systematically, but donors' levels deeper than 0.1 eV were 0.3 eV from measured ones on average, and anion vacancies' 0.5 eV; any level at which the 4f shell of Tm gains or loses an electron is missing, and so is any charge that needs one."}, "notes": ["Charges from +1 to −1 were calculated, in a supercell of 54 atoms whose images lie 10.4 Å apart. There, at one mean-value k-point, away from Γ, VASP relaxed eleven defect structures with PBEsol, and then, with r²SCAN+rVV10, the best at each charge that the defect held. A relaxation stops, often at its first step in the second functional, once it is predicted to gain under 4 meV more in the first or 8 meV in the second, and that gain is counted. One that runs out of steps may have up to 50 meV left. The size correction (after Kumagai and Oba) uses a static permittivity of 13.6 to 17.4 by axis. Of two sites it is on the one that is lowest at a charge of +1, by 0.67 eV in PBEsol. Its other charges were started only there, and on another site its levels may differ.", "Only the nearest neighbours are listed, so longer bonds may be left out.", "The remaining notes are on the crystal's structure and ground state.", "The gap in r²SCAN+rVV10 is typically 20 to 30% too narrow, by our tests."], "caution": "Some of these results are doubtful; see the notes after them.", "values": {"host_band_gap_eV": 1.78, "stable_charges": [1, 0], "transition_levels": [{"charges": "+1/0", "above_valence_band_eV": 1.74, "below_conduction_band_eV": 0.04}]}, "structure": {"cell": {"a": 13.5, "b": 10.442, "c": 6.806, "beta": 90.48}, "sites": [["Sr", "4e", 0, 0.0982, 0.25], ["Sr", "8f", 0.1221, 0.3704, 0.5381], ["Al", "8f", 0.205, 0.1234, 0.9189], ["As", "8f", 0.116, 0.3245, 0.0245], ["As", "8f", 0.159, 0.0822, 0.5741]], "relaxed_in": "r²SCAN+rVV10", "starting_structure": "a calculated one from the Materials Project"}, "ground_state": {"method": "r²SCAN+rVV10", "program": "our DFT code", "energy_above_hull_meV_per_atom": 0, "magnetic_order": "none"}, "notes_on_the_results": {"notes": ["VASP then ran HSE06 on three of the defect's structures and on the perfect cell, with the atoms held. Those are the states that were stable in r²SCAN or might become so, and the hybrid hasn't tested any other charge. The valence-band top is the perfect cell's highest level, moved by r²SCAN's step from its k-point to the true top, and the gap of 1.8 eV is HSE06's by our DFT code.", "As the Fermi level rises through the gap, the defect's charge goes from +1 to 0. (+1/0) lies 1.74 eV above the valence-band top and 0.04 eV below the conduction-band bottom. No negative state was found to be stable in the gap (though the crossing (0/−1) lies only 0.23 eV inside the conduction band).", "Counting from the valence-band top, the study from r²SCAN+rVV10's energies, in the same gap, has (+1/0) shallow, about 0.04 eV from the conduction-band bottom by a hydrogen-like model.", "At a charge of +1, it has 6 As at 2.90 to 3.08 Å and 2 Al at 3.53 to 3.57 Å, where Sr had 6 As at 3.07 to 3.23 Å and 2 Al at 3.59 Å. At a charge of 0, with one unpaired electron and 51% of the atoms' spin on one Tm, it has 6 As at 2.93 to 3.05 Å and 2 Al at 3.54 Å, where Sr had 6 As at 3.07 to 3.23 Å and 2 Al at 3.59 Å.", "The 4f electrons of Tm are held in the core, so any band edge, level or trapping that they would bring is left out. At a charge of −1 the extra electrons spread widely from each of the search's usual starting structures that settled in PBEsol, whose conduction band lies too low. So four distorted starting structures were relaxed again at a k-point where that band lies 0.19 eV higher. None gave a settled structure with those electrons localised in the gap. A DX centre isn't ruled out."]}, "run_times": {"this_property": ["Our DFT code, r²SCAN single point (18 atoms, 24 k-points): 7 s on 4 vCPUs (AMD EPYC).", "Our DFT code, r²SCAN single point (18 atoms, 90 k-points): 14 s on 16 vCPUs (AMD EPYC).", "Our DFT code, r²SCAN single point with band energies (18 atoms, 24 k-points, bands at 64 k-points): 16 s on 16 vCPUs (AMD EPYC).", "Our DFT code, r²SCAN single point with band energies, 2 runs (18 atoms): 12 s (24 k-points, bands at 5 k-points) and 27 s (50 k-points, bands at 4 k-points) on 4 vCPUs (AMD EPYC).", "Our DFT code, HSE06 single point with band energies (18 atoms, 36 k-points, bands at 1 k-point): 2.2 min on 32 vCPUs (AMD EPYC).", "Our DFT code, r²SCAN DFPT Γ-point phonons, permittivity and Born charges with their ground state (18 atoms, 30 k-points, further k-points of its own for the field's response): 7.4 min on 16 vCPUs (Intel Xeon).", "pydefect, finite-size charge corrections, 14 runs: 2 to 3 s each on 4 vCPUs (AMD EPYC), summing to 32 s.", "Its runs, timed or not, include those on the perfect crystal, and the semilocal search for the defect's structures."]}}